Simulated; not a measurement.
{"formula": "Cu2Pt(NH3)2(CN)6", "space_group": "P-3m1", "property": "band gap", "method": {"name": "HSE06, without phonons or spin–orbit coupling, but for the values that name the coupling", "program": "dft", "known_error": "In our tests on nine compounds of Pd, Pt or Ir without moments, none an oxide, fluoride or chloride, HSE06 missed the measured gap by 0.3 eV on average, either way."}, "notes": ["HSE06's band edges were sought on its k-mesh, at points where the ground state's bands lie at or near their edges, and where its own levels pointed to a narrower gap. So a place that symmetry doesn't fix is usually taken from those bands, and is only rough.", "The change that spin–orbit coupling makes to the gap is from HSE06 made self-consistent with it.", "Coordinates of k are in the reciprocal axes of the conventional cell."], "caution": "The crystal's structure or ground state is in some doubt; see the notes after the results.", "structure": {"cell": {"a": 7.713, "c": 5.727}, "sites": [["Cu", "2d", "1/3", "2/3", 0.4195], ["Pt", "1a", 0, 0, 0], ["C", "6i", 0.1242, 0.8758, 0.1979], ["N", "2d", "1/3", "2/3", 0.7777], ["N", "6i", 0.1992, 0.8008, 0.2988], ["H", "6i", 0.4035, 0.5965, 0.8458]], "relaxed_in": "r²SCAN+rVV10", "starting_structure": "a calculated one from the Materials Cloud three-dimensional crystals database, as copied in the data set Massive Atomic Diversity"}, "values": {"band_gap_eV": 3.84, "gap_type": "direct", "valence_top_at": "near k = (0.42, 0, 0.49)", "conduction_bottom_at": "near k = (0.42, 0, 0.49)", "least_direct_gap_eV": 3.84, "band_gap_with_spin_orbit_eV": 3.82, "least_direct_gap_with_spin_orbit_eV": 3.82}, "ground_state": {"method": "r²SCAN+rVV10", "program": "dft", "energy_above_hull_meV_per_atom": 263, "band_gap_eV": 2.45, "band_gap_with_spin_orbit_eV": 2.43, "magnetic_order": "none"}, "notes_on_the_results": {"notes": ["The remaining notes are on the crystal's structure and ground state.", "The crystal's relaxation moved far from the starting structure."]}, "run_times": {"this_property": ["HSE06 single point with band energies, 2 runs (23 atoms): 19 s (18 k-points, bands at 4 k-points) and 28 s (36 k-points, bands at 3 k-points) on 16 vCPUs (AMD EPYC).", "HSE06+SOC single point with band energies (23 atoms, 18 k-points, bands at 4 k-points): 2.3 min on 16 vCPUs (AMD EPYC).", "Together these used 49 vCPU-minutes."]}}